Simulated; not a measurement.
{"formula": "YMgTl", "space_group": "P-62m", "property": "Seebeck coefficient against doping and temperature", "of": {"carriers": "holes"}, "method": {"name": "Boltzmann equation at a constant relaxation time, on r²SCAN's bands with spin–orbit coupling", "program": "The DFT code and BoltzTraP2 26.3.1", "known_error": "In our tests on six undoped semimetals at 300 K, it had the wrong sign in four, and missed the measured coefficients by 9 to 177 μV/K. In later tests with the DFT code on ScAs and WSi₂, whose bands overlap by over 1 eV, it had the right signs, and missed their small coefficients by up to 7 μV/K. Our only test on a doped crystal whose bands overlap by over 0.1 eV in r²SCAN was Cu₃SbSe₄, which is really a semiconductor, and there it missed measured coefficients by up to 340 μV/K."}, "notes": ["BoltzTraP2 interpolated the bands from 622 k-points that symmetry leaves distinct, and misses further points near the edges by about 1 meV.", "Each mass is that of one parabolic band with as many holes and the same conductivity or Seebeck coefficient. Those are of the holes alone, and count the undoped crystal's own among them.", "The values without an axis are for grains of all orientations side by side.", "While one sign of carrier conducts, the coefficient depends on how the relaxation time changes with energy, and not on its length. The second set of values has scattering in proportion to the density of states, which in doped crystals missed measurements by more, nearly always falling short, and sometimes had the wrong sign. Among undoped semimetals it had the measured sign in CoSi, NbP, NbAs, TaAs and ScAs, but on r²SCAN's bands not in Fe₂VAl.", "Doping only moves the Fermi level in the static crystal's bands, which is crude at 10²¹ per cm³. Phonon drag and polarons are left out, and whether the crystal can be so doped or so heated isn't calculated."], "caution": "Some of these results are doubtful; see the notes after them.", "values": {"net_doping_per_cm3": [1e+18, 1e+19, 1e+20, 1e+21], "seebeck_coefficient_microvolt_per_K": {"300 K": [-27, -27, -21, 25], "600 K": [-35, -34, -22, 46], "900 K": [-26, -25, -16, 54]}, "seebeck_coefficient_with_scattering_by_density_of_states_microvolt_per_K": {"300 K": [5, 5, 1, 5], "600 K": [13, 13, 9, 4], "900 K": [19, 19, 17, 4]}, "seebeck_coefficient_by_axis_microvolt_per_K": {"a": {"300 K": [-17, -17, -12, 29], "600 K": [-34, -33, -21, 49], "900 K": [-35, -34, -23, 58]}, "c": {"300 K": [-35, -34, -28, 23], "600 K": [-35, -34, -23, 44], "900 K": [-19, -18, -10, 52]}}, "conductivity_over_relaxation_time_1e18_per_ohm_m_s": {"300 K": [28, 28, 26, 45], "600 K": [31, 31, 29, 44], "900 K": [36, 36, 35, 45]}, "conductivity_over_relaxation_time_by_axis_1e18_per_ohm_m_s": {"a": {"300 K": [18, 18, 17, 28], "600 K": [20, 20, 19, 28], "900 K": [24, 24, 23, 29]}, "c": {"300 K": [49, 48, 43, 78], "600 K": [52, 52, 50, 76], "900 K": [60, 60, 59, 76]}}, "undoped_seebeck_coefficient_microvolt_per_K": {"300 K": -27, "600 K": -35, "900 K": -26}, "undoped_seebeck_coefficient_with_scattering_by_density_of_states_microvolt_per_K": {"300 K": 5, "600 K": 13, "900 K": 19}, "undoped_seebeck_coefficient_by_axis_microvolt_per_K": {"a": {"300 K": -17, "600 K": -34, "900 K": -36}, "c": {"300 K": -35, "600 K": -35, "900 K": -19}}, "undoped_conductivity_over_relaxation_time_1e18_per_ohm_m_s": {"300 K": 28, "600 K": 31, "900 K": 36}, "undoped_conductivity_over_relaxation_time_by_axis_1e18_per_ohm_m_s": {"a": {"300 K": 18, "600 K": 20, "900 K": 24}, "c": {"300 K": 49, "600 K": 52, "900 K": 60}}, "undoped_carriers_of_each_sign_per_cm3": {"300 K": 1.7e+20, "600 K": 2.3e+20, "900 K": 3.4e+20}, "fermi_level_below_the_valence_band_top_eV": {"300 K": [0.44, 0.45, 0.47, 0.69], "600 K": [0.46, 0.46, 0.48, 0.68], "900 K": [0.48, 0.48, 0.5, 0.67]}, "conductivity_mass_in_electron_masses": {"300 K": [0.45, 0.45, 0.47, 0.63], "600 K": [0.47, 0.47, 0.48, 0.65], "900 K": [0.53, 0.53, 0.55, 0.7]}, "seebeck_mass_in_electron_masses": {"300 K": [0.41, 0.42, 0.55, 0.85], "600 K": [0.57, 0.58, 0.65, 0.9], "900 K": [0.7, 0.7, 0.73, 0.94]}, "highest_power_factor_over_relaxation_time_1e10_W_per_m_K2_s": {"300 K": 3.9, "600 K": 9.5, "900 K": 13}, "doping_at_that_power_factor_per_cm3": {"300 K": 6e+20, "600 K": 1e+21, "900 K": 1e+21}, "seebeck_coefficient_at_that_power_factor_microvolt_per_K": {"300 K": 35, "600 K": 46, "900 K": 54}, "overlap_of_these_bands_eV": 0.55}, "structure": {"cell": {"a": 7.539, "c": 4.63}, "sites": [["Y", "3f", 0.429, 0, 0], ["Mg", "3g", 0.7571, 0, 0.5], ["Tl", "1a", 0, 0, 0], ["Tl", "2d", "1/3", "2/3", 0.5]], "relaxed_in": "r²SCAN", "starting_structure": "a measured one from the Crystallography Open Database"}, "ground_state": {"method": "r²SCAN", "program": "dft", "energy_above_hull_meV_per_atom": 0, "magnetic_order": "none"}, "notes_on_the_results": {"notes": ["The undoped crystal's own electrons and holes change the coefficient by 10 μV/K or more up to 10²⁰ per cm³ at 300 K, up to 10²⁰ at 600 K and up to 10²¹ at 900 K, and the second set's often at heavier doping and lower temperature too. Those values, of which some even have their sign reversed, hang on the overlap, and on giving electrons and holes the same relaxation time. r²SCAN can close a real gap. HSE06 gives these bands no gap.", "The bands have an overlap of 0.55 eV, against an overlap of 0.50 eV without spin–orbit coupling. A narrow gap or an overlap can change much with the method, and these results with it.", "Within 0.3 eV of their top, the valence bands have maxima at Γ (one valley).", "If the real crystal has a gap, even HSE06 may leave it too narrow or closed, since the structure was relaxed without one, which can move the bonds that set it.", "The undoped values hang on the overlap, and the coefficient above all on the assumption that electrons and holes have the same relaxation time. At 300, 600 and 900 K the two sets disagree even in its sign, so the bands alone don't settle it.", "The highest power factor is sought among the dopings of 10¹⁷ to 10²¹ per cm³ that give the coefficient the carriers' own sign, and leave the Fermi level within 0.5 eV of the overlap. At 600 and 900 K it is still rising at one of those limits. At 300, 600 and 900 K its coefficient is under 100 μV/K in size, so the carriers' own conduction of heat would leave a poor thermoelectric."]}, "run_times": {"this_property": ["r²SCAN+SOC single point with band energies, 4 runs (9 atoms, 324 k-points): from 18 s (bands at 25 k-points) to 67 s (bands at 246 k-points) on 16 vCPUs (AMD EPYC), summing to 3.2 min.", "BoltzTraP2, band interpolation and Boltzmann transport (9 atoms, 26 bands, 622 irreducible k-points): 26 s on 4 vCPUs (Intel Xeon).", "BoltzTraP2, band interpolation and search for valleys (9 atoms, 26 bands, 622 irreducible k-points): 16 s on 4 vCPUs (Intel Xeon).", "Together these used 55 vCPU-minutes."]}}